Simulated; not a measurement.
{"material": "amorphous Al₅₂Ti₃₅Ta₁₃ oxide", "nominal_atomic_percent": {"Al": 18.54, "O": 64.35, "Ta": 4.63, "Ti": 12.48}, "how_its_cells_were_made": "The learned potential PET-MAD-S 1.6 cooled 6 melts of about 100 atoms (starting temperature 3100 to 3600 K) at 68 to 80 K/ps, with its pressure corrected to DFT's, to 45% of their starting temperature, and then to 300 K in a few ps. VASP, in r²SCAN+rVV10 without spin, then relaxed each glass's atoms and volume at 0 K. Springs kept the hot anions from pairing. So fast a quench leaves more disorder than a real glass has, and the composition may really crystallise or unmix.", "cell": "Number 6 of 6. One cell's values scatter about the glass's.", "atoms_in_the_cell": {"Al": 19, "O": 67, "Ta": 5, "Ti": 13}, "structure": {"method": "A learned potential's quench, last relaxed in r²SCAN+rVV10 by our DFT code.", "cubic_cell_side_angstrom": 10.443, "positions_angstrom": {"Al": [[6.08, 3.35, 0.51], [1.92, 1.47, 0.89], [6.7, 3.0, 5.19], [0.08, 4.96, 8.33], [4.22, 1.72, 3.35], [8.81, 3.42, 0.07], [3.53, 4.26, 5.32], [2.81, 6.64, 7.68], [7.7, 6.14, 9.22], [8.88, 8.49, 4.42], [9.23, 2.21, 7.16], [6.99, 3.52, 8.26], [3.42, 9.63, 7.75], [4.02, 2.18, 8.92], [2.84, 1.26, 6.22], [5.82, 8.71, 9.88], [0.93, 6.39, 4.24], [5.93, 9.34, 3.98], [3.9, 7.31, 5.26]], "O": [[0.75, 5.63, 2.64], [5.73, 2.65, 9.19], [4.3, 8.82, 0.47], [0.87, 2.78, 3.62], [5.63, 7.33, 6.07], [5.05, 9.12, 8.26], [1.85, 0.05, 7.11], [8.99, 10.43, 10.13], [7.55, 2.71, 6.7], [10.04, 2.0, 5.52], [3.49, 1.21, 10.31], [9.85, 4.77, 4.77], [3.1, 0.65, 2.25], [6.63, 5.18, 7.72], [5.15, 3.69, 5.93], [4.8, 4.57, 0.5], [1.11, 6.12, 7.49], [0.44, 0.81, 1.88], [10.27, 8.51, 8.07], [6.16, 9.93, 5.61], [8.5, 0.56, 2.4], [10.18, 7.42, 5.03], [3.31, 6.54, 9.39], [5.22, 2.06, 1.6], [3.08, 3.71, 9.09], [3.44, 0.66, 4.67], [5.78, 10.42, 2.61], [1.92, 4.96, 4.73], [9.43, 8.53, 2.49], [8.22, 8.07, 6.3], [10.4, 3.59, 7.27], [1.25, 6.38, 0.23], [2.4, 9.11, 9.09], [8.49, 2.54, 8.89], [6.53, 4.04, 2.3], [0.55, 9.02, 0.09], [9.32, 3.97, 1.71], [3.16, 5.51, 1.93], [7.13, 4.77, 4.84], [6.83, 7.61, 8.84], [2.24, 7.6, 4.38], [5.84, 1.94, 4.09], [3.64, 3.44, 3.54], [9.07, 5.96, 8.05], [8.66, 6.64, 0.31], [3.99, 1.06, 7.56], [1.03, 1.21, 9.82], [3.18, 8.13, 6.76], [10.21, 4.43, 9.97], [6.0, 0.15, 10.18], [9.02, 10.21, 4.76], [2.43, 2.95, 6.04], [8.68, 6.11, 2.75], [7.55, 2.22, 0.7], [4.56, 5.78, 4.29], [9.82, 0.68, 7.67], [2.03, 3.27, 1.15], [1.0, 10.28, 4.15], [4.34, 8.64, 4.08], [3.75, 5.67, 6.52], [7.27, 8.25, 3.71], [7.09, 8.68, 0.74], [2.18, 8.65, 1.95], [5.95, 6.72, 1.98], [7.36, 10.39, 7.97], [8.2, 2.53, 3.84], [7.38, 4.48, 9.96]], "Ta": [[9.89, 1.07, 3.79], [6.61, 8.89, 7.05], [2.55, 9.43, 3.61], [0.61, 10.24, 8.67], [5.02, 5.26, 2.48]], "Ti": [[10.07, 5.69, 1.08], [5.87, 5.49, 6.11], [8.52, 4.51, 3.48], [2.23, 8.04, 0.18], [7.59, 0.86, 9.49], [4.62, 0.18, 0.97], [6.97, 1.64, 2.54], [9.81, 9.85, 1.25], [1.94, 4.1, 2.76], [7.69, 7.58, 1.91], [3.04, 4.94, 10.39], [9.83, 7.3, 6.96], [0.65, 3.55, 5.45]]}}, "density": {"method": "The volume that VASP's r²SCAN+rVV10 gave after the learned potential's quench.", "known_error": "It was 4% from the measured density (root mean square) in 45 oxide glasses and dense films.", "g_per_cm3": 4.54}, "thermal_conductivity": {"method": "Calculated by the harmonic theory of Allen and Feldman, in r²SCAN+rVV10 without spin, by our plane-wave PAW DFT code. That relaxed the cell's atoms again at its volume, to 0.003 eV/Å, and found its force constants by perturbation theory, at 500 eV and Γ. They were interpolated to 4×4×4 wavevectors, with the long-ranged forces of the Born charges. A mode's diffusivity sums its couplings to the others by the heat flux, and we gave that sum's delta function a Gaussian's standard deviation of 1.3 meV, which is four spacings of the lower half of the modes. The modes have Bose–Einstein statistics, and the structure is frozen at every temperature. Anharmonicity, the long free paths of sound waves, any electrons' heat and a film's interfaces are left out.", "known_error": "It usually reads low, and it failed its check on films. For about 55 bulk oxide glasses at room temperature, it gave a median 0.8 of the measured value, and 0.65 to 1.1 for eight in ten. About a quarter of those were measured as diffusivities, which we multiplied by our own heat capacities. For 19 oxide and nitride films the median was 0.8 too, but that range was 0.5 to 1.6, and it predicted the changes between one laboratory's films no better than assuming none. In–Zn and In–Ga–Zn oxides read 0.45 to 0.75, and no oxide of Hf or Zr could be checked. Other temperatures are nearly unchecked, and the cold values can be much lower still, as Si₃N₄'s was at 100 K.", "at_300_k_w_per_m_k": 1.19, "along_x_y_and_z_at_300_k_w_per_m_k": [1.23, 1.13, 1.21], "by_temperature_w_per_m_k": {"100 K": 0.465, "150 K": 0.726, "200 K": 0.929, "250 K": 1.08, "300 K": 1.19, "400 K": 1.33, "500 K": 1.41, "600 K": 1.46}}, "dielectric_response": {"method": "Perturbation theory in r²SCAN+rVV10 by our DFT code, on a shifted 2×2×2 mesh, with the ions' part from the harmonic modes at Γ. One soft mode can dominate that part in a cell.", "known_error": "These weren't themselves checked against measurements. In 356 oxide cells both constants were a median 2% above those of a method in VASP, whose static constant erred by about 25% against measured oxides. That one was 1.6 to 1.8 times too high for five of nine films with much La or Zr, and only 0.4 to 0.6 of the four highest measured constants, those of Nb₂O₅, SrTa₂O₆, LaLuO₃ and a bismuth borate.", "electronic_dielectric_constant": 4.16, "static_dielectric_constant": 17.7, "mean_born_charges_e": {"Al": 3.1, "O": -2.24, "Ta": 5.94, "Ti": 4.73}}, "run_times": ["r²SCAN+rVV10 relaxation, perturbation theory with a field and Allen–Feldman sums in our DFT code (104 atoms): 463 s on 16 vCPUs (AMD EPYC)."]}